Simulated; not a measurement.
{"formula": "Ti2CrPt", "space_group": "P4/mmm", "property": "surface energy and work function", "of": {"face": "(1 0 0)", "terminations": ["2 Ti, with CrPt at 1.55 Å beneath it as cut", "CrPt, with 2 Ti at 1.55 Å beneath it as cut"]}, "method": {"name": "r²SCAN on a slab", "program": "dft", "known_error": "In our r²SCAN tests on four faces of Fe and Ni, work functions were 0.25 to 1.0 eV too low, and Fe's mean surface energy matched measurement; other magnets' are untested."}, "notes": ["The slab was started in the crystal's magnetic order, and no other was tried at the face.", "The surface stress is rough: in our test on one face of a metal, it went from 0.8 to 1.9 N/m with the mesh and the thickness.", "The moments are sizes, for each element's outermost atoms, however deep those lie. Each is within a sphere whose radius is about 0.4 of its atom's shortest bond, so a change in that bond at the face changes the value by that alone.", "The cut breaks 21.1 Ti–Cr (2.62 Å), 21.1 Ti–Pt (2.73 Å), 10.5 Ti–Ti (3.10 Å) and 5.3 Pt–Pt (3.10 Å) bonds per nm², for the two new faces together.", "The slab's two sides differ, so its energy and stress are their means, and any pair of numbers is in the order of the terminations.", "The slab is bare and stoichiometric. A learned potential (PET-OMat) chose its cut and starting positions, from which r²SCAN relaxed it, with its middle held. A reconstruction may have been missed, and no other thickness was tried.", "The values leave out spin–orbit coupling.", "The remaining notes are on the crystal's structure and ground state.", "r²SCAN puts the magnetic metals Cr, Fe and Co too low in energy beside many of their compounds, so one that has been made can seem unstable, most of all where that element is among its competing phases.", "r²SCAN can give a metal moments that are too large, or that the real one lacks, and can choose the wrong order."], "structure": {"cell": {"a": 3.102, "c": 6.115}, "sites": [["Ti", "2g", 0, 0, 0.2355], ["Cr", "1c", 0.5, 0.5, 0], ["Pt", "1d", 0.5, 0.5, 0.5]], "relaxed_in": "r²SCAN", "starting_structure": "a calculated one from the Alexandria database", "slab": {"atoms": 16, "thickness_A": 12.4, "surface_cell": {"a": 3.1, "b": 6.11, "gamma": 90.0}}}, "values": {"mean_surface_energy_J_per_m2": 2.28, "work_function_eV": [3.7, 4.25], "mean_tensile_surface_stress_averaged_over_directions_N_per_m": 2.4, "outer_atoms_move_out_from_slab_middle_A": [{"Ti": -0.08}, {"Cr": 0.15, "Pt": -0.05}], "moment_within_spheres_of_topmost_atoms_μB": [{"Ti": 0.91, "Cr": 1.0}, {"Ti": 0.48, "Cr": 3.54}], "their_moment_within_spheres_in_the_crystal_μB": [{"Ti": 0.35, "Cr": 1.22}, {"Ti": 0.35, "Cr": 1.22}]}, "ground_state": {"method": "r²SCAN", "program": "dft", "energy_above_hull_meV_per_atom": 71, "magnetic_order": "ferromagnetic"}, "notes_on_the_results": {"notes": ["Another cut of this face gives 2.22 J/m²."]}, "run_times": {"this_property": ["The learned potential PET-OMat, first guess at the structure, which DFT may not use (4 atoms): 8 s on 4 vCPUs (Intel Xeon).", "The learned potential PET-OMat, screening and relaxations of candidate slabs, 3 runs (at most 96 atoms): from 24 s (1 face) to 1.7 min (14 faces) on 16 vCPUs, summing to 2.6 min.", "r²SCAN relaxation in a fixed cell, 6 runs (spin-polarised, cell with vacuum): from 17 s (12 atoms, 144 k-points, 5 steps) to 1.7 min (32 atoms, 36 k-points, 6 steps) on 16 vCPUs (AMD EPYC), summing to 6.1 min.", "r²SCAN single point, 9 runs (spin-polarised): from 19 s (8 atoms, 1,890 k-points) to 97 s (32 atoms, 72 k-points, cell with vacuum) on 16 vCPUs, summing to 7.7 min.", "r²SCAN single point, 3 runs (4 atoms, spin-polarised): from 26 s (3,402 k-points) to 50 s (3,456 k-points) on 4 vCPUs, summing to 2.1 min.", "Together these used 4.5 vCPU-hours.", "These runs were for 6 cuts of its faces together."]}}